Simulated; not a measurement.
{"formula": "Na4PuO4(OH)3·2H2O", "space_group": "P-1", "property": "electric field gradients and quadrupole couplings", "method": {"name": "r²SCAN+U (U = 1 eV on Pu)", "program": "dft", "known_error": "In our tests on 74 crystals, none a known magnet or with a U, 83 quadrupole couplings lay typically 10% from the measured ones, but small ones can be far off, and in four salts with nearly degenerate d orbitals Fe's Mössbauer splittings were mostly 1.6 to 3 times too large."}, "notes": ["The gradients are for atoms at rest. Vzz is the tensor's principal value of largest size. A coupling is the size of eQVzz/h, for the isotope's tabulated quadrupole moment Q (Stone, IAEA, INDC(NDS)-0833, 2021). A site's number counts its element's sites in the structure's order.", "Spin–orbit coupling is left out, which can move the gradients at and beside Pu. In our tests it moved some heavy elements' by next to nothing, and Bi's in Bi₂Se₃ by over half.", "The gradients are those of the magnetic state, whose order, uneven filling of the orbitals or slight distortion can give a site a gradient or an asymmetry that the structure's symmetry forbids. Where it makes a site's atoms differ, the largest is given. An NQR line leaves out the hyperfine field of that order, which would split it.", "Our tests had no ²H. Where water or a CH₃, NH₃ or NH₄ group turns, a measured coupling is an average, and can be far smaller.", "The remaining notes are on the crystal's structure and ground state.", "With spin–orbit coupling a gap in r²SCAN+U is usually too narrow, so it needn't be nearer the real one than the gap without.", "r²SCAN+U can choose the wrong magnetic order, or give one to a crystal that really has none."], "caution": "Some of these results are doubtful; see the notes after them.", "structure": {"cell": {"a": 5.903, "b": 8.034, "c": 10.827, "alpha": 104.4, "beta": 101.23, "gamma": 106.4}, "sites": [["Na", "2i", 0.0238, 0.2189, 0.0932], ["Na", "2i", 0.1139, 0.352, 0.4252], ["Na", "2i", 0.2894, 0.033, 0.584], ["Na", "2i", 0.4464, 0.1588, 0.9244], ["Pu", "2i", 0.1353, 0.9141, 0.2483], ["O", "2i", 0.017, 0.1981, 0.5966], ["O", "2i", 0.0784, 0.9479, 0.747], ["O", "2i", 0.1082, 0.2721, 0.8961], ["O", "2i", 0.2511, 0.5808, 0.6373], ["O", "2i", 0.2561, 0.6325, 0.8836], ["O", "2i", 0.2915, 0.0362, 0.0932], ["O", "2i", 0.3156, 0.4509, 0.2794], ["O", "2i", 0.3515, 0.7809, 0.2408], ["O", "2i", 0.3776, 0.1031, 0.3916], ["H", "2i", 0.0875, 0.3306, 0.6316], ["H", "2i", 0.2054, 0.5099, 0.8912], ["H", "2i", 0.2535, 0.6135, 0.7865], ["H", "2i", 0.3518, 0.6878, 0.6223], ["H", "2i", 0.3264, 0.5689, 0.2669], ["H", "2i", 0.4273, 0.1471, 0.1474], ["H", "2i", 0.4889, 0.4546, 0.3102]], "relaxed_in": "r²SCAN+U (U = 1 eV on Pu)", "starting_structure": "a measured one from the Crystallography Open Database"}, "values": {"sites": {"Na1": {"Vzz_1e21_V_per_m2": 0.78, "asymmetry": 0.7, "Vzz_axis": "at 84° to its shortest bond (to O)", "isotope": "23Na", "quadrupole_coupling_size_MHz": 1.96, "highest_NQR_line_MHz": 1.06}, "Na2": {"Vzz_1e21_V_per_m2": -0.79, "asymmetry": 0.32, "Vzz_axis": "at 28° to the line to its nearest atom, an H", "isotope": "23Na", "quadrupole_coupling_size_MHz": 1.99, "highest_NQR_line_MHz": 1.01}, "Na3": {"Vzz_1e21_V_per_m2": 0.69, "asymmetry": 0.67, "Vzz_axis": "at 77° to its shortest bond (to O)", "isotope": "23Na", "quadrupole_coupling_size_MHz": 1.74, "highest_NQR_line_MHz": 0.932}, "Na4": {"Vzz_1e21_V_per_m2": 0.72, "asymmetry": 0.63, "Vzz_axis": "at 76° to its shortest bond (to O)", "isotope": "23Na", "quadrupole_coupling_size_MHz": 1.82, "highest_NQR_line_MHz": 0.97}, "Pu": {"Vzz_1e21_V_per_m2": null}, "O1": {"Vzz_1e21_V_per_m2": 11.1, "asymmetry": 0.4, "isotope": "17O", "quadrupole_coupling_size_MHz": 6.88, "highest_NQR_line_MHz": 2.0}, "O2": {"Vzz_1e21_V_per_m2": 6.03, "asymmetry": 0.62, "isotope": "17O", "quadrupole_coupling_size_MHz": 3.73, "highest_NQR_line_MHz": 1.05}, "O3": {"Vzz_1e21_V_per_m2": 5.93, "asymmetry": 0.68, "isotope": "17O", "quadrupole_coupling_size_MHz": 3.67, "highest_NQR_line_MHz": 1.02}, "O4": {"Vzz_1e21_V_per_m2": 12.6, "asymmetry": 0.05, "isotope": "17O", "quadrupole_coupling_size_MHz": 7.82, "highest_NQR_line_MHz": 2.34}, "O5": {"Vzz_1e21_V_per_m2": -12.2, "asymmetry": 0.91, "isotope": "17O", "quadrupole_coupling_size_MHz": 7.58, "highest_NQR_line_MHz": 2.04}, "O6": {"Vzz_1e21_V_per_m2": 12.4, "asymmetry": 0.34, "isotope": "17O", "quadrupole_coupling_size_MHz": 7.68, "highest_NQR_line_MHz": 2.25}, "O7": {"Vzz_1e21_V_per_m2": -12.2, "asymmetry": 0.88, "isotope": "17O", "quadrupole_coupling_size_MHz": 7.57, "highest_NQR_line_MHz": 2.04}, "O8": {"Vzz_1e21_V_per_m2": 6.1, "asymmetry": 0.6, "isotope": "17O", "quadrupole_coupling_size_MHz": 3.78, "highest_NQR_line_MHz": 1.07}, "O9": {"Vzz_1e21_V_per_m2": 5.95, "asymmetry": 0.61, "isotope": "17O", "quadrupole_coupling_size_MHz": 3.68, "highest_NQR_line_MHz": 1.04}, "H1": {"Vzz_1e21_V_per_m2": 4.11, "asymmetry": 0.06, "isotope": "2H", "quadrupole_coupling_size_MHz": 0.284, "highest_NQR_line_MHz": 0.217}, "H2": {"Vzz_1e21_V_per_m2": 3.69, "asymmetry": 0.11, "isotope": "2H", "quadrupole_coupling_size_MHz": 0.255, "highest_NQR_line_MHz": 0.198}, "H3": {"Vzz_1e21_V_per_m2": 2.03, "asymmetry": 0.21, "isotope": "2H", "quadrupole_coupling_size_MHz": 0.14, "highest_NQR_line_MHz": 0.113}, "H4": {"Vzz_1e21_V_per_m2": 4.22, "asymmetry": 0.02, "isotope": "2H", "quadrupole_coupling_size_MHz": 0.291, "highest_NQR_line_MHz": 0.22}, "H5": {"Vzz_1e21_V_per_m2": 3.59, "asymmetry": 0.11, "isotope": "2H", "quadrupole_coupling_size_MHz": 0.248, "highest_NQR_line_MHz": 0.193}, "H6": {"Vzz_1e21_V_per_m2": 4.36, "asymmetry": 0.03, "isotope": "2H", "quadrupole_coupling_size_MHz": 0.301, "highest_NQR_line_MHz": 0.228}, "H7": {"Vzz_1e21_V_per_m2": 2.59, "asymmetry": 0.16, "isotope": "2H", "quadrupole_coupling_size_MHz": 0.179, "highest_NQR_line_MHz": 0.141}}}, "ground_state": {"method": "r²SCAN+U", "program": "dft", "energy_above_hull_meV_per_atom": 0, "magnetic_order": "ferromagnetic", "kind_of_order_is_decided_in_this_method": false}, "notes_on_the_results": {"notes": ["In 10²¹ V/m², Vzz comes out as −77.0 (asymmetry 0.41) at Pu. That isn't given as a value, since the f shell may be partly filled, and this calculation can't be relied on for which of its orbitals are filled.", "Where the asymmetry is near 1, Vzz's sign and axis say little.", "The remaining notes are on the crystal's structure and ground state.", "The ground state's moments on plutonium are the spins alone, without the orbital moments that spin–orbit coupling brings. The real moments on plutonium, and their order, may be quite different, or they may vanish.", "The magnetic order is undecided, since the lowest states are too close to rank with confidence.", "The electrons with a U may settle in several states, and this is the lowest that a search found in this cell."]}, "run_times": {"this_property": ["r²SCAN+U single point with electric field gradients (42 atoms, 112 k-points, spin-polarised): 2.0 min on 16 vCPUs (AMD EPYC)."]}}